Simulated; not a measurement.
{"formula": "Cu3GeTe4", "space_group": "Pmn2_1", "property": "relaxed structure and formation energy", "method": {"name": "r²SCAN+rVV10", "program": "dft", "known_error": "On compounds with a large volume per atom in our tests, it missed measured formation enthalpies by 0.06 eV per atom and volumes by 1.7% on average. Its competing phases and elements may have used any of our builds. Put on one zero, their energies agreed within 0.13 meV per atom in nine of ten, but about one magnetic run in fifty ended in another state."}, "notes": ["A learned potential took the relaxation's first steps, and DFT finished it. No distortion of lower symmetry was looked for, except any that an order of spins or orbitals brings, so the crystal may be unstable against one.", "The values with spin–orbit coupling rest on a further run, with no atom moved. All the others leave it out.", "The hull is built from a list of measured and predicted phases of these elements, in the same method. Most of those were relaxed by a learned potential and then loosely by DFT, which in a few left the potential's cell as it was.", "In our tests the cohesive energies of 22 transition metals missed by 0.4 eV per atom on average, and a compound carries its elements' errors in proportion.", "The states at the Fermi level are averaged over about 0.1 eV.", "A label such as Cu1 counts that element's sites, in the structure's order.", "The formation energy is relative to fcc Cu, diamond Ge and trigonal Te."], "structure": {"cell": {"a": 8.293, "b": 7.165, "c": 6.928}, "sites": [["Cu", "2a", 0, 0.164, 0], ["Cu", "4b", 0.2498, 0.6686, 0.0012], ["Ge", "2a", 0, 0.8356, 0.4994], ["Te", "2a", 0, 0.1778, 0.3651], ["Te", "2a", 0, 0.8307, 0.8802], ["Te", "4b", 0.2437, 0.3388, 0.8665]], "relaxed_in": "r²SCAN+rVV10", "before_relaxation": {"source": "a calculated one from the Open Quantum Materials Database", "space_group": "Pmn2_1", "cell": {"a": 8.384, "b": 7.288, "c": 7.023}, "sites": [["Cu", "2a", 0, 0.165, 0], ["Cu", "4b", 0.2499, 0.668, 0.0019], ["Ge", "2a", 0, 0.8359, 0.5007], ["Te", "2a", 0, 0.1773, 0.3653], ["Te", "2a", 0, 0.8321, 0.8824], ["Te", "4b", 0.2439, 0.3398, 0.8672]]}}, "values": {"formation_energy_eV_per_atom": -0.109, "energy_above_hull_meV_per_atom": 9, "cohesive_energy_eV_per_atom": 3.42, "band_gap_eV": 0.0, "states_at_fermi_level_per_eV_per_atom": 0.34, "unenhanced_sommerfeld_coefficient_mJ_per_K2_per_mol_of_atoms": 0.81, "density_g_per_cm3": 6.24, "volume_Å3_per_atom": 25.73, "magnetic_order": "none", "formation_energy_with_spin_orbit_eV_per_atom": -0.104, "band_gap_with_spin_orbit_eV": 0.0, "states_at_fermi_level_with_spin_orbit_per_eV_per_atom": 0.34, "dimensions_of_bonding": 3, "is_polar": true, "nearest_neighbours_Å": {"Cu–Te": 2.52, "Ge–Te": 2.62}, "neighbours": {"Cu1": "4 Te (2 at 2.53 and 2 at 2.55 Å) [CuTe₄ tetrahedron, angles 105 to 111°]", "Cu2": "4 Te (1 at 2.52, 2 at 2.53 and 1 at 2.54 Å) [CuTe₄ tetrahedron]", "Ge": "4 Te (1 at 2.62, 2 at 2.63 and 1 at 2.64 Å) [GeTe₄ tetrahedron]", "Te1": "3 Cu at 2.53 Å and 1 Ge at 2.62 Å", "Te2": "3 Cu (2 at 2.52 and 1 at 2.53 Å) and 1 Ge at 2.64 Å", "Te3": "3 Cu (1 at 2.53, 1 at 2.54 and 1 at 2.55 Å) and 1 Ge at 2.63 Å"}, "lowest_mixture_of_other_formulas": [{"formula": "Cu5Ge2Te7", "space_group": "C2", "share_of_atoms": 0.875, "formation_energy_eV_per_atom": -0.114, "structure_is_by_analogy": true}, {"formula": "CuTe", "space_group": "Pmmn", "share_of_atoms": 0.125, "formation_energy_eV_per_atom": -0.069, "structure_is_from": "the Materials Project"}], "energy_above_that_mixture_meV_per_atom": 0}, "notes_on_the_results": {"notes": ["Through its 4 Te, each Cu shares corners with 8 Cu (Cu–Te–Cu 109 to 113°) and 4 Ge. Through its 4 Te, Ge shares corners with 12 Cu.", "The crystal lies 9 meV per atom above another structure of this formula, one built by analogy with a form of Cu₃SiTe₄, in space group I-42m. That structure has a formation energy of −0.117 eV per atom and 25.7 Å³ per atom, and is listed with 8 atoms in its primitive cell. On its own mesh of k-points, that structure's gap is zero in r²SCAN+rVV10.", "The relaxed crystal is itself among the listed phases, one from OQMD.", "No lower state came from starting with parallel spins."]}, "run_times": {"relaxation_and_ground_state": ["The learned potential PET-MAD, first guess at the structure, which DFT may not use (16 atoms): 14 s on 4 vCPUs (AMD EPYC).", "r²SCAN+rVV10 single point, 4 runs (16 atoms): from 44 s (96 k-points, light settings) to 2.7 min (216 k-points) on 4 vCPUs (Intel Xeon), summing to 5.7 min.", "r²SCAN+rVV10 single point (16 atoms, 96 k-points, spin-polarised, light settings): 16 s on 16 vCPUs (AMD EPYC).", "r²SCAN+rVV10 relaxation (16 atoms, 96 k-points, 5 steps): 18 s on 16 vCPUs (AMD EPYC).", "r²SCAN+rVV10 single point with band energies (16 atoms, 120 k-points, bands at 120 k-points): 36 s on 16 vCPUs (AMD EPYC).", "r²SCAN+rVV10 single point with density of states (16 atoms, 54 k-points, 432-point k-mesh for the density of states): 31 s on 16 vCPUs (AMD EPYC).", "r²SCAN+rVV10+SOC single point with density of states (16 atoms, 54 k-points, 432-point k-mesh for the density of states): 2.5 min on 16 vCPUs (AMD EPYC).", "Together these used 91 vCPU-minutes."]}}